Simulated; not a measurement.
{"formula": "Rh3Ga4", "space_group": "R-3m", "property": "Bader charges", "method": {"name": "r²SCAN, with Bader's analysis of the density", "program": "our DFT code", "known_error": "In our tests on over 100 crystals, our DFT code's and VASP's mean charges of an element differed by 0.01 e in the median, and by about 0.3 e at most, in perchlorates, where our DFT code's match a calculation with all the electrons."}, "notes": ["Sites are numbered by element in the order of the structure's list, and are given only where an element's atoms differ by 0.05 e or more.", "A Bader charge is not an oxidation state: in a salt it's usually smaller, and in an alloy it also counts how the atoms share the space.", "Our own script averages the atoms' charges, and gives any maximum of the density on a bond between two like atoms of a non-metal or metalloid to those atoms.", "Electrons between the atoms, as in an electride, count as an atom's unless the density has a maximum there."], "values": {"mean_charges_e": {"Rh": -0.77, "Ga": 0.58}, "charges_of_unlike_sites_e": {"Rh1": -0.55, "Rh2": -0.89}, "mean_basin_volumes_Å3": {"Rh": 17.3, "Ga": 12.9}}, "structure": {"cell": {"a": 4.203, "c": 20.322}, "sites": [["Rh", "3a", 0, 0, 0], ["Rh", "6c", 0, 0, 0.253], ["Ga", "6c", 0, 0, 0.1298], ["Ga", "6c", 0, 0, 0.382]], "relaxed_in": "r²SCAN", "starting_structure": "a calculated one from the Alexandria database"}, "ground_state": {"method": "r²SCAN", "program": "our DFT code", "energy_above_hull_meV_per_atom": 33, "magnetic_order": "none"}, "run_times": {"this_property": ["Our DFT code, r²SCAN single point with Bader charges (7 atoms, 864 k-points): 18 s on 4 vCPUs (AMD EPYC)."]}}